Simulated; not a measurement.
{"formula": "LaPdAu2", "space_group": "Pmmn", "property": "Bader charges", "method": {"name": "r²SCAN, with Bader's analysis of the density", "program": "our DFT code", "known_error": "In our tests on over 100 crystals, our DFT code's and VASP's mean charges of an element differed by 0.01 e in the median, and by about 0.3 e at most, in perchlorates, where our DFT code's match a calculation with all the electrons."}, "notes": ["A Bader charge is not an oxidation state: in a salt it's usually smaller, and in an alloy it also counts how the atoms share the space.", "Our own script averages the atoms' charges, and gives any maximum of the density on a bond between two like atoms of a non-metal or metalloid to those atoms.", "Electrons between the atoms, as in an electride, count as an atom's unless the density has a maximum there.", "The values leave out spin–orbit coupling."], "caution": "The crystal's structure or ground state is in some doubt; see the notes after the results.", "values": {"mean_charges_e": {"La": 1.61, "Pd": -0.44, "Au": -0.58}, "mean_basin_volumes_Å3": {"La": 19.3, "Pd": 19.8, "Au": 22.2}}, "structure": {"origin_choice": 2, "cell": {"a": 5.229, "b": 5.663, "c": 5.642}, "sites": [["La", "2a", 0.25, 0.25, 0.1522], ["Pd", "2b", 0.25, 0.75, 0.2082], ["Au", "4e", 0.25, 0.5006, 0.6625]], "relaxed_in": "r²SCAN", "starting_structure": "a calculated one from the Alexandria database"}, "ground_state": {"method": "r²SCAN", "program": "our DFT code", "energy_above_hull_meV_per_atom": 69, "magnetic_order": "none"}, "notes_on_the_results": {"notes": ["The remaining notes are on the crystal's structure and ground state.", "The crystal lies 69 meV per atom above another structure of this formula, one from Alexandria in space group Cmcm."]}, "run_times": {"this_property": ["Our DFT code, r²SCAN single point with Bader charges (8 atoms, 560 k-points): 36 s on 4 vCPUs (Intel Xeon)."]}}